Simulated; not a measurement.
{"molecule": "RhCp(CO)(OH2)", "what": "The cross section and rate for the ionisation of aqua(carbonyl)(cyclopentadienyl)rhodium by electrons, with its polarisability, in the gas", "formula": "C6H7O2Rh", "ligands": {"Cp": "cyclopentadienyl", "CO": "carbonyl", "OH2": "aqua"}, "about": "Each species is calculated as one molecule in vacuum, in its lowest form found. Molecules are chosen to fill series, and some have never been made.", "series": ["The ions of MCp(CO)(OH2), in the gas", "The ions of RhCp(CO)L (L neutral), in the gas"], "method": {"structure": "The lowest form found of the neutral, a singlet, from starts that the learned potential OrbMol-v2 proposed. It was relaxed in ωB97X-D3(BJ), in PySCF.", "cross_section": "The binary-encounter-Bethe (BEB) model of Kim and Rudd (Phys. Rev. A 50, 3954), a formula with no fitted constant, on the binding and kinetic energies of Hartree–Fock orbitals from PySCF 2.15.1. Those are in def2-TZVP. The level with the largest share (88%) of the orbital that ωB97X-D3(BJ)'s ion lacks is moved to ωB97M-V's vertical ionisation energy, as is any that lies above that, and the others keep Hartree–Fock's energies, which are often too deep. The rates depend strongly on those levels, so they're rougher than the peak. It's the total over all the ions that a collision gives, but leaves out excitation followed by autoionisation. Orbitals of like energies are listed together. Atoms beyond Ne have that basis uncontracted, and SBKJC core potentials, after Huo and Kim (Chem. Phys. Lett. 319, 576). Ionisation from those cores is left out.", "on_G₀W₀'s_levels": "The same sum, on ωB97X-D3(BJ)'s orbitals in that basis, with their binding energies from PySCF's G₀W₀ (density-fitted, by analytic continuation), and with no level moved. Each estimates a band of the photoelectron spectrum, without spin–orbit coupling, though beyond about 20 eV a real band often breaks up into satellites. Levels that DFT puts deeper than 40 eV only keep DFT's energies, and are marked so. A level's make-up is Löwdin's, in the free atoms' orbitals.", "dipole_and_polarisability": "ωB97M-V without its VV10 term, in PySCF, with all electrons in x2c-TZVPPall and diffuse functions. The polarisability is the electronic part alone, from the dipole in small static fields."}, "checks_against_measurements": ["On 1 measured peak cross section of a transition metal's compound, BEB on Hartree–Fock's levels is off by 0.30 Å² (2.0%), but that is too few to judge. BEB on G₀W₀'s levels is off by 9.7%.", "The rates, and the cross sections away from the peak, aren't checked.", "On 23 measured first photoelectron bands of transition metals' compounds (mostly closed shells), G₀W₀ is off by a mean of 0.25 eV (2.6%) and at most 0.7 eV, which passes the limit of 5% that was set beforehand. Their deeper levels aren't checked.", "On 16 measured polarisabilities (of hydrides, halides, three metallocenes and OsO4), ωB97M-V is off by a mean of 0.31 Å³ (3.6%), which passes the limit of 6% that was set beforehand, as do its trends. It had no case like this one, so this counts as unchecked."], "vertical_ionisation_energy_eV": {"ωB97M-V": 6.59, "PBE0-D3(BJ)": 6.52, "r²SCAN-D4": 6.48, "B2GP-PLYP-D3(BJ)": 6.64}, "Hartree–Fock_orbitals_[binding_eV,kinetic_eV,electrons]": [[6.9, 43.0, 2, "moved to the ionisation energy"], [9.1, 47.6, 2], [9.7, 54.3, 2], [10.3, 70.9, 2], [11.1, 55.9, 2], [11.1, 69.8, 2], [13.9, 32.3, 2], [14.1, 36.6, 4], [14.6, 35.3, 2], [15.3, 34.5, 2], [15.9, 59.9, 2], [16.6, 52.1, 4], [17.3, 51.8, 2], [18.0, 56.9, 2], [19.1, 27.1, 2], [19.9, 35.9, 4], [21.2, 49.1, 2], [21.2, 66.8, 2], [25.9, 41.2, 4], [31.6, 38.3, 2], [38.5, 71.6, 2], [39.9, 76.8, 2], [63.5, 64.8, 6], [101.0, 43.2, 2], [306.1, 436.0, 12], [561.2, 794.4, 4]], "BEB_cross_section_Å²": {"8 eV": 0.413, "10 eV": 1.13, "12 eV": 2.31, "15 eV": 4.27, "20 eV": 8.22, "30 eV": 14.6, "50 eV": 20.2, "70 eV": 21.7, "100 eV": 21.5, "200 eV": 17.5, "500 eV": 10.6, "1000 eV": 6.49}, "its_peak": {"eV": 80, "Å²": 21.8}, "BEB_rate_coefficient_for_Maxwellian_electrons_m³_per_s": {"kT = 2 eV": {"value": 1.4e-15, "with_the_methods'_highest_and_lowest_ionisation_energies": [1.4e-15, 1.5e-15]}, "kT = 3 eV": {"value": 7.4e-15, "with_the_methods'_highest_and_lowest_ionisation_energies": [7.2e-15, 7.6e-15]}, "kT = 5 eV": {"value": 3.5e-14, "with_the_methods'_highest_and_lowest_ionisation_energies": [3.5e-14, 3.6e-14]}, "kT = 10 eV": {"value": 1.6e-13, "with_the_methods'_highest_and_lowest_ionisation_energies": [1.6e-13, 1.6e-13]}}, "on_G₀W₀'s_levels": {"G₀W₀_levels_[binding_eV,kinetic_eV,electrons,make-up]": [[6.5, 52.0, 2, "55% C 2p, 37% Rh 4d"], [7.5, 63.2, 2, "77% Rh 4d"], [8.1, 69.8, 2, "87% Rh 4d"], [8.8, 64.7, 2, "66% Rh 4d, 21% C 2p"], [9.4, 47.1, 2, "56% C 2p, 32% Rh 4d"], [9.8, 49.5, 2, "50% C 2p, 44% Rh 4d"], [12.9, 36.7, 6, "77% C 2p"], [13.4, 43.7, 2, "51% C 2p, 37% O 2p"], [13.9, 35.4, 2, "66% C 2p, 26% H 1s"], [14.0, 52.0, 2, "58% O 2p, 26% C 2p"], [14.6, 52.0, 4, "61% O 2p, 31% C 2p"], [14.9, 53.6, 2, "32% O 2p, 28% C 2p"], [16.3, 57.5, 2, "77% O 2p"], [17.4, 27.4, 2, "53% C 2p, 28% H 1s"], [17.8, 36.5, 2, "48% C 2p, 25% C 2s"], [17.8, 43.7, 2, "38% C 2p, 25% C 2s"], [17.9, 58.2, 2, "30% O 2p, 27% C 2s"], [20.0, 50.3, 2, "70% O 2p, 27% H 1s"], [22.3, 42.1, 4, "55% C 2s, 29% C 2p"], [26.7, 38.9, 2, "62% C 2s, 25% C 2p"], [33.5, 75.0, 4, "64% O 2s"], [55.5, 65.3, 4, "99% Rh 4p", "DFT's"], [56.5, 64.8, 2, "97% Rh 4p", "DFT's"], [89.2, 43.8, 2, "96% Rh 4s", "DFT's"], [280.1, 435.5, 12, "99% C 1s", "DFT's"], [524.4, 793.8, 4, "100% O 1s", "DFT's"]], "BEB_cross_section_Å²": {"8 eV": 0.478, "10 eV": 1.77, "12 eV": 3.42, "15 eV": 6.14, "20 eV": 11.3, "30 eV": 18.7, "50 eV": 24.7, "70 eV": 26.0, "100 eV": 25.5, "200 eV": 20.6, "500 eV": 12.3, "1000 eV": 7.48}, "its_peak": {"eV": 75, "Å²": 26.1}, "BEB_rate_coefficient_for_Maxwellian_electrons_m³_per_s": {"kT = 2 eV": 2.1e-15, "kT = 3 eV": 1e-14, "kT = 5 eV": 4.8e-14, "kT = 10 eV": 2e-13}, "agreement": "Its first level, at 6.49 eV, is 2% below ωB97M-V's vertical ionisation energy without its spin–orbit shift. Its peak is 20% above that on Hartree–Fock's levels, and its rate at kT = 3 eV is 42% above theirs."}, "in_ωB97M-V": {"dipole_moment_D": 3.06, "mean_polarisability_Å³": 16.6}, "atoms_in_ωB97X-D3(BJ)_Å": "Rh 0.000 0.000 0.000; C 0.390 -0.850 2.111; C 1.235 -1.564 1.168; C 2.114 -0.649 0.571; C 1.732 0.664 1.046; C 0.748 0.506 2.096; H -0.372 -1.308 2.741; H 1.201 -2.638 0.985; H 2.890 -0.869 -0.161; H 2.245 1.595 0.801; H 0.325 1.301 2.708; C -0.235 1.331 -1.233; O -0.385 2.170 -2.012; O -1.760 -1.158 -0.687; H -2.532 -0.580 -0.629; H -1.643 -1.344 -1.627", "run_times": ["ωB97X-D3(BJ) relaxations of a neutral species, with its vibrations, and its single points in four functionals and with spin–orbit coupling, and its ions at that structure, its Hartree–Fock orbitals and its dipole in small fields, in PySCF (16 atoms): 1,547 s on 8 vCPUs (AMD EPYC).", "ωB97X-D3(BJ) single points of a neutral and its cation, with the neutral's Hartree–Fock orbitals and G0W0 levels, in PySCF (16 atoms): 149 s on 8 vCPUs (Intel Xeon)."]}